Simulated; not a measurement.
{"formula": "SiO2", "space_group": "C222", "property": "lattice thermal conductivity", "of": {"temperature_K": 600}, "method": {"name": "the phonons' Boltzmann equation with three-phonon, four-phonon and isotope scattering, and wave-like tunnelling between branches, on forces from r²SCAN", "program": "The DFT code, phono3py 4.13 and FourPhonon 1.3, with our own scripts for the force constants", "known_error": "In our tests near 300 K, some in PBEsol, crystals that were too anharmonic for this method or had imaginary modes came out at 0.3 to 4 times the measured value."}, "notes": ["An element's sites are numbered in the order in which the structure lists them.", "Wavevectors q are in the reciprocal axes of the conventional cell. After ≡ comes the shortest equivalent one.", "The remaining notes are on the crystal's structure and ground state.", "The gap in r²SCAN is typically 20 to 30% too narrow, by our tests."], "caution": "Some of these results are doubtful; see the notes after them.", "structure": {"cell": {"a": 16.459, "b": 20.191, "c": 5.041}, "sites": [["Si", "8l", 0.0927, 0.1204, 0.5584], ["Si", "8l", 0.0922, 0.2782, 0.5646], ["Si", "8l", 0.1857, 0.0756, 0.0547], ["Si", "8l", 0.1883, 0.3113, 0.066], ["O", "4e", 0.2106, 0, 0], ["O", "4h", 0, 0.0998, 0.5], ["O", "4h", 0, 0.2988, 0.5], ["O", "4k", 0.25, 0.25, 0.0344], ["O", "8l", 0.1037, 0.1994, 0.5276], ["O", "8l", 0.1135, 0.3008, 0.8631], ["O", "8l", 0.1136, 0.0984, 0.8575], ["O", "8l", 0.1535, 0.0836, 0.3556], ["O", "8l", 0.1536, 0.3152, 0.3643], ["O", "8l", 0.2348, 0.3796, 0.0033]], "relaxed_in": "r²SCAN", "starting_structure": "a calculated one from the Materials Project"}, "values": {"conductivity_W_per_m_K": null}, "ground_state": {"method": "r²SCAN", "program": "dft", "energy_above_hull_meV_per_atom": 13, "magnetic_order": "none"}, "notes_on_the_results": {"notes": ["The conductivity isn't settled, since the calculation gives its phonons a mean width of 19.5% of their frequencies, counting none as over 100%, which is too wide for the method, whose limit is 8%. That width may be the method's error, since the crystal has stiff bonds, with phonons up to 1276 cm⁻¹, and where such bonds swing, as in a molecular ion, this method can overstate four-phonon scattering. Without four-phonon scattering, whose calculated rates are unsure once they are so high, the mean width would be 7.2%. The fitted force constants give no imaginary phonon.", "The solution itself came to 1.46 W/(m K), as a mean over directions. That and the figures below may be far off, and count as no values. In our tests, crystals that were too anharmonic mostly came out at 0.4 to 0.9 times their measured conductivities, but CuI at 4 times. The force constants were fitted to the forces in 70 randomly displaced supercells, with Born charges found by perturbation theory with r²SCAN.", "By direction, the solution came to 1.41 W/(m K) along a, 1.35 along b and 1.61 along c.", "The heat capacity is 1.97 MJ/(m³ K). In displacements as large as classical thermal motion's, the cubic forces are 18% of the harmonic ones. The strongest bonds set that figure, which says little of a loosely held atom. Over all the modes, most of which carry little heat, the phonons' widths are on average 19.5% of their frequencies, and would be 7.2% without four-phonon scattering. Four-phonon collisions make 36% of the scattering of those that carry the heat.", "Half of the heat is carried by phonons below 283 cm⁻¹, and nine tenths below 686, in a spectrum that reaches 1276 and whose widest gap runs from 836 to 1082. Half is carried by free paths of over 0.46 nm, in modes that hold 8.2% of the heat capacity. Half is carried by phonons that are faster than 2.2 km/s, and half by those that live longer than 0.22 ps. These medians follow whichever modes still carry the heat, so more scattering can raise them.", "By frequency, in steps of 100 cm⁻¹ from zero, the shares of the heat are 11, 24, 21, 9, 8, 9, 11 and 5%, with 2% above 800. By branch, counted from the lowest at each wavevector, the first 6 carry 2, 2, 0, 0, 1 and 1%, and the other 138 together 94%.", "These are the 8 modes with the largest shares of the heat on this mesh of 90 wavevectors, each with its number of equivalent wavevectors, its frequency, speed and lifetime, and their joint share: branch 2 at q = (0, 1/3, 0), ×2, 16 cm⁻¹, 2.6 km/s, 3.9 ps, 1.4%; branch 16 at q = (1/3, 1/3, 1/5), ×8, 131 cm⁻¹, 4.7 km/s, 0.23 ps, 1.2%; branch 37 at q = (1/3, 2/3, 2/5), ×8, 284 cm⁻¹, 4.8 km/s, 0.21 ps, 1.1%; branch 1 at q = (1/3, 0, 0), ×2, 21 cm⁻¹, 2.7 km/s, 1.6 ps, 0.9%; branch 15 at q = (1/3, 2/3, 1/5), ×8, 117 cm⁻¹, 3.7 km/s, 0.24 ps, 0.8%; branch 38 at q = (2/3, 0, 2/5), ×4, 286 cm⁻¹, 5.3 km/s, 0.22 ps, 0.7%; branch 25 at q = (1/3, 2/3, 1/5), ×8, 191 cm⁻¹, 3.1 km/s, 0.27 ps, 0.7%; branch 8 at q = (0, 1/3, 1/5), ×4, 68 cm⁻¹, 2.4 km/s, 0.40 ps, 0.6%. The modes nearest Γ also stand for the longer waves that the mesh misses, so their shares, and those of the lowest frequencies, depend on the mesh. The four-phonon rates are sampled at random, so the lifetime and share of a mode that is scattered mostly that way can be far off.", "It would be 13% higher without four-phonon scattering, the same with one isotope of each element, and the same by relaxation times, which treat every collision as resisting the flow. Tunnelling between modes gives 86% of it, or 1.3 W/(m K), which is left out of the shares of the heat above. In grains of 100 nm, whose walls scatter every phonon, it is 1.46 W/(m K), or 100% as much. That includes 1.3 W/(m K) of tunnelling, which was calculated again with the walls' scattering added to the modes' widths. Of the heat in those grains, tunnelling aside, half is carried below 283 cm⁻¹ and nine tenths below 686, and the lowest three branches carry 4%. With tunnelling, the conductivity within such a grain is 1.41 W/(m K) along a, 1.35 along b and 1.61 along c. Tunnelling isn't calculated again for the mean values without four-phonon scattering and with one isotope of each element, but is held at 1.3 W/(m K).", "By the fitted force constants, the lowest optical mode at Γ is 28 cm⁻¹, with 77% of its kinetic energy on O (21% on O7 and 16% on O10) and 23% on Si; and the lowest mode of the waves that double the cell, at the zone-boundary point q = (1, 0, 0) ≡ (0, 1, 0), is 7 cm⁻¹, with 63% of its kinetic energy on O (21% on O10 and 15% on O7) and 37% on Si (11% on Si1). Under 40 cm⁻¹ the fit can be off by tens of cm⁻¹, and can hide a weak instability. A mode can be low because its atoms are heavy, so these shares needn't show which atom is held most loosely.", "At 600 K its phonons are strongly damped. Heat then also shifts their frequencies, which is left out, and can change the value by a third or more. The widths and the four-phonon share may be too high, and the conductivity too low, since the crystal has stiff bonds, with phonons up to 1276 cm⁻¹, and where such bonds swing, as in a molecular ion, this method can overstate four-phonon scattering.", "In its harmonic spectrum, by frozen waves, a mode at Γ or on the zone's boundary is too soft, beside the calculation's noise, to be sure of its frequency or that it's real.", "The remaining notes are on the crystal's structure and ground state.", "The crystal lies 13 meV per atom above another structure of this formula, a measured one (COD 9005017) in space group P3_221."]}, "run_times": {"this_property": ["Drawing of randomly displaced supercells: 6 s on 4 vCPUs (Intel Xeon).", "r²SCAN single point, 74 runs: from 6 s (144 atoms, 1 k-point) to 61 s (192 atoms, 4 k-points) on 16 vCPUs, summing to 25 min.", "r²SCAN DFPT permittivity and Born charges with their ground state (48 atoms, 12 k-points, further k-points of its own for the field's response): 30 s on 16 vCPUs (AMD EPYC).", "phono3py and FourPhonon, phonon Boltzmann transport with three-phonon scattering and randomly sampled four-phonon processes, after a fit of force constants to given forces (48 atoms, 90 three-phonon q-points): 26 min on 16 vCPUs (Intel Xeon).", "Together these used 14 vCPU-hours."]}}